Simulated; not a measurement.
{"formula": "Ca4InGa2", "space_group": "R-3m", "property": "optical response and colour of a metal", "method": {"name": "r²SCAN", "program": "dft", "known_error": "In our tests on 21 metals, its reflectance near 633 nm missed the measured one by 4 percentage points in the median, but by 19 to 28 in copper, TiN and AuAl₂, and in an earlier test by 38 in VN."}, "notes": ["The spectrum is that of independent particles, without local fields or spin–orbit coupling. The free electrons' damping isn't calculated, but taken as 0.1 eV. The transitions between bands are smeared by 0.1 eV, and their lifetimes, which would smooth peaks and dips, are left out.", "A reflectance is a flat surface's at normal incidence, and the colour is that of its mirror reflection in daylight. They and ε are means over polarisations. The film is free-standing and has that mean ε, and the sunlight is AM1.5G. The sphere is far smaller than the wavelength, and a value for a range is a mean over photon energy.", "The lowest plasmon is taken as the first energy at which ε₁ rises through zero with an ε₂ under 2, or under 5 if that zero is sharp. The strongest peak of energy loss can lie far higher. Over 8 eV ε₁ often grazes zero, so the plasmon can be many eV wide, and another zero could have counted. Its energy hasn't been tested against measurement."], "values": {"unscreened_plasma_energy_of_free_electrons_eV": 2.88, "least_unscreened_plasma_energy_over_polarisations_eV": 2.58, "polarisation_of_plasmon_and_onset": "across c", "lowest_plasmon_eV": 10.78, "interband_onset_eV": null, "reflectance_percent": {"450 nm": 59, "550 nm": 59, "633 nm": 60, "650 nm": 60}, "permittivity_at_633_nm": {"ε1": -6.7, "ε2": 17}, "interband_ε2": {"0.5 eV": 57, "0.75 eV": 36, "1 eV": 27, "1.25 eV": 36, "1.5 eV": 24, "2 eV": 16, "3 eV": 6.5, "5 eV": 4.2}, "plasmonic_quality_−ε1/ε2_at_633_nm": 0.39, "colour_CIELAB": {"L*": 82, "a*": 1, "b*": 2, "C*": 2}, "sunlight_absorbed_by_an_opaque_piece_percent": 39, "daylight_through_a_10_nm_film_percent": 31, "width_of_hyperbolic_range_eV": 0.0, "absorption_of_a_small_sphere_in_water_um2_per_um3": {"400 to 700 nm": 26, "700 to 1350 nm": 5.3}, "mean_interband_ε2_from_800_to_2500_nm": 34}, "structure": {"cell": {"a": 5.221, "c": 25.557}, "sites": [["Ca", "6c", 0, 0, 0.1275], ["Ca", "6c", 0, 0, 0.379], ["In", "3a", 0, 0, 0], ["Ga", "6c", 0, 0, 0.2524]], "relaxed_in": "r²SCAN", "starting_structure": "a calculated one from the Alexandria database"}, "ground_state": {"method": "r²SCAN", "program": "dft", "energy_above_hull_meV_per_atom": 92, "magnetic_order": "none"}, "notes_on_the_results": {"notes": ["The free electrons' plasma energy is 2.88 eV (3.0 across c and 2.6 along c). The plasmon is given for light polarised across c, where the crystal conducts best. That polarisation's ε₁ first rises through zero at 0.99 eV, but with an ε₂ of 30 that is too damped to count as a plasmon. The lowest zero that is sharp, or has little loss, is the plasmon at 10.78 eV.", "For light polarised across c, the ε₂ of the transitions between bands is already over 1 at 0.3 eV, the lowest energy that is looked at, so no onset is given. A clear window, in which it stays under 1 just above the plasmon, is looked for only where the plasmon lies under 5 eV.", "The absorption of a small sphere of it in water has no strong, clear peak between 0.5 and 5 eV, but rises to 102 μm² per μm³ by 5 eV. The sphere's plasmon needs ε₁ near −3.5 and a small ε₂.", "From 0.3 eV, the lowest energy that is looked at, to 0.37 eV, ε₁ is negative for one polarisation and positive for another. But to count as hyperbolic it has to be larger in size than ε₂ in both, and no such range is 0.05 eV wide. Within that stretch it comes nearest at 0.30 eV, where ε is −38 + 103i across c and 10 + 102i along c."]}, "run_times": {"this_property": ["r²SCAN single point with independent-particle optics (7 atoms, 338 k-points, 169-point k-mesh for the optics, 116 bands, k·p interpolation between the k-points): 56 s on 4 vCPUs (Intel Xeon)."]}}